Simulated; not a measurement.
{"formula": "Mn2FeAl3", "space_group": "P4/mmm", "property": "plasma frequency and Fermi velocity", "method": {"name": "r²SCAN", "program": "The DFT code and BoltzTraP2 26.3.1", "known_error": "In our tests on 28 metals, its plasma frequencies missed the measured ones by 13% in the median and were mostly too high, most of all in the magnets Fe and FeSn, at 1.7 and 2.6 times the measured."}, "notes": ["BoltzTraP2 interpolated the bands from 255 irreducible k-points. The sums over the Fermi surface are at 300 K, without spin–orbit coupling. The plasma frequency is Drude's, unscreened. All electrons are taken to have one mean free path λ, which isn't calculated. Correlations that make electrons heavier are left out.", "These are the figures of the magnetic order that is given, and can change much with that order.", "The remaining notes are on the crystal's structure and ground state.", "r²SCAN puts the magnetic metals Cr, Fe and Co too low in energy beside many of their compounds, so one that has been made can seem unstable, most of all where that element is among its competing phases.", "r²SCAN can give a metal moments that are too large, or that the real one lacks, and can choose the wrong order."], "structure": {"cell": {"a": 2.717, "c": 10.779}, "sites": [["Mn", "2g", 0, 0, 0.3319], ["Fe", "1a", 0, 0, 0], ["Al", "1d", 0.5, 0.5, 0.5], ["Al", "2h", 0.5, 0.5, 0.1657]], "relaxed_in": "r²SCAN", "starting_structure": "a calculated one from the Alexandria database"}, "values": {"plasma_frequency_eV": 3.81, "rms_fermi_velocity_1e5_m_per_s": 3.94, "resistivity_times_mean_free_path_1e-16_ohm_m2": 14.4, "lowest_plasma_frequency_eV": 3.81, "highest_plasma_frequency_eV": 3.81, "resistivity_times_mean_free_path_along_best_axis_1e-16_ohm_m2": 14.3, "resistivity_times_mean_free_path_along_worst_axis_1e-16_ohm_m2": 14.6, "spin_polarisation_of_current_percent": -10}, "ground_state": {"method": "r²SCAN", "program": "dft", "energy_above_hull_meV_per_atom": 17, "magnetic_order": "ferrimagnetic"}, "notes_on_the_results": {"notes": ["The plasma frequency is 3.81 eV in the ab plane and 3.81 along c, with a root mean square of 3.81.", "The resistivity times λ is 14.3 × 10⁻¹⁶ Ω m² in the ab plane and 14.6 along c, with a harmonic mean of 14.4.", "The mean plasma frequency is 2.55 eV for the majority spin and 2.83 eV for the minority spin, which add in squares. In these sums the two spins have 0.21 and 0.26 states per eV and atom, with root-mean-square velocities of 3.92 and 3.95 × 10⁵ m/s. With one relaxation time, the current's spin polarisation is 10%, in favour of the minority spin."]}, "run_times": {"this_property": ["r²SCAN single point with band energies (6 atoms, 1,176 k-points, bands at 98 k-points, spin-polarised): 17 s on 4 vCPUs (AMD EPYC).", "r²SCAN single point with band energies, 2 runs (6 atoms, 1,176 k-points, spin-polarised): 9 s (bands at 255 k-points) and 10 s (bands at 320 k-points) on 16 vCPUs (AMD EPYC).", "BoltzTraP2, band interpolation and Boltzmann transport, 2 runs (6 atoms, 11 bands): 7 s (98 irreducible k-points) and 7 s (255 irreducible k-points) on 4 vCPUs (Intel Xeon).", "Together these used 7.1 vCPU-minutes."]}}